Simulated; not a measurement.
{"material": "amorphous SiO₂/largely crystalline HfO₂ with an oxide layer of 50% Al and 50% Po", "family": "dipole layers between amorphous silica and largely crystalline hafnia", "design": {"dopant": "Al", "codopant": "Po", "share": 50}, "added_cations_1e14_per_cm2": {"Al": 3.63, "Po": 3.63}, "method": "Learned potentials made this structure. NEP89 quenched the two films, and PET-MAD relaxed them, and then, with every mass set to 25 u, melted the middle of the stack at 5000 K, held it at 3200 K for 4.5 ps, cooled it to 1400 K in 9 ps and then to 100 K, and relaxed it. r²SCAN at 500 eV (PAW, Γ point, dipole correction) then relaxed it for up to 12 steps, towards 0.12 eV/Å. Atoms tagged 0 stayed where the potentials put them, and those tagged 2 moved as one body. The undoped stacks' and crystalline oxides' values were calculated beforehand in the DFT code, with the same PAW files. A threshold shift is the vacuum step of a blank, which is the same stack with a layer of HfO₂, less this stack's.", "check_against_measurements": "This method missed its check: for six elements, differences between mean shifts were 0.32 V off, where 0.25 was allowed and predicting no change gives 0.44. That supports a large change's direction, and not its size. The other quantities are unchecked. Measured with Al alone, in other stacks: +40 mV for each 10¹⁴/cm² (Suarez-Segovia et al., IEEE Electron Device Letters), and +0.12 V for 0.56 nm of its oxide (Zheng et al., IEEE Transactions on Electron Devices, 2022). No measured shift was compared for Po.", "limits": "There is no silicon channel, gate metal or fixed charge, and the layer was put at the interface by hand. The potentials have no explicit long-range electrostatics. PET-MAD's energies favour large dipoles more than r²SCAN's do, so it probably exaggerates differences between layers. The slab's free faces can set its gap. The melt's height is fixed by an assumed volume for each oxide, which the added thickness mostly repeats.", "note": "This is one small glass. Its step scatters from glass to glass by 0.6 to 1.2 V, depending on the layer, so only the mean of many is a prediction. A state's shares are as the DFT code divides it among the atoms, and another division would give other shares.", "zero_of_the_shifts": "The blank only adds HfO₂ to HfO₂, which should shift nothing, yet its vacuum step lies 0.26 ± 0.05 V from that of the stack with no layer, for an unknown cause. So the zero of these shifts is unsure by about that much, and those from the blank were mostly more negative than the measured ones.", "threshold_shift_of_all_cells_V": {"mean": -0.625, "standard_error": 0.078, "cells": 123, "mean_from_the_stack_with_no_layer": -0.358}, "r2SCAN": {"vacuum_step_hafnia_less_silica_eV": -1.376, "slab_gap_eV": 3.735, "highest_filled_state_shares": {"Si": 0.0, "O": 0.95, "Hf": 0.05, "Al": 0.0, "Po": 0.0}, "lowest_empty_state_shares": {"Si": 0.01, "O": 0.47, "Hf": 0.14, "Al": 0.0, "Po": 0.38}, "threshold_shift_V": -0.168, "largest_force_left_eV_per_angstrom": 0.516, "dopants": {"Al": {"effective_coordination_number": 4.42, "oxygen_bond_angstrom": 1.816, "share_of_its_oxygens_on_Si": 0.41, "share_of_its_oxygens_on_Hf": 0.53}, "Po": {"effective_coordination_number": 3.36, "oxygen_bond_angstrom": 2.05, "share_of_its_oxygens_on_Si": 0.29, "share_of_its_oxygens_on_Hf": 0.64}}, "Si_O_Si_bridges": 40, "oxygens_on_one_Si": 17, "O_O_bonds": 0}, "structure_from_the_learned_potentials": {"cell_angstrom": [10.5, 10.5, 29.0], "elements": "Si O Si Si Si O O O O Si O O Si O O O O O Si O O Si O O Si Si O Si O Si O O O O Si O O Si O Si O O O Si Si O Si Si Si O Si O O O Si O O O O O O O O Si O O O O O Si O O Hf O Hf O O O O O O Hf O O O Hf Hf O Hf O O Hf Hf Hf O O Hf O Hf O O Hf Hf Hf O Hf O O O Hf O O Hf Hf Hf O O O O O O Hf O O Hf O O O O O O O O O O Hf O O Hf Hf O O O O O Al Al O O O Po O O O O O Al O Po Po O O Al Po O O", "tags": "0000100111000100000111001101100111011011100001101100001110011011110010002212121222122121222221112111211221222211221221211221112222211111121111111111111111111111111111", "positions_angstrom": [[8.664, 9.329, 6.27], [10.185, 8.838, 6.209], [7.684, 6.596, 6.123], [7.259, 2.282, 8.549], [7.839, 8.641, 11.658], [2.057, 10.131, 6.191], [5.978, 1.662, 7.755], [2.304, 4.122, 15.668], [6.503, 7.199, 18.17], [2.561, 2.224, 9.249], [9.453, 3.037, 5.276], [3.985, 9.291, 7.666], [4.941, 5.082, 6.296], [10.155, 10.093, 9.859], [10.035, 4.465, 7.525], [1.264, 8.725, 8.255], [8.048, 9.364, 7.79], [1.68, 3.224, 8.322], [7.469, 8.053, 8.589], [3.902, 0.876, 11.956], [3.748, 7.185, 9.379], [4.286, 2.434, 11.512], [6.226, 5.941, 5.78], [8.746, 0.332, 5.66], [4.438, 5.686, 9.387], [5.067, 7.671, 12.966], [8.416, 2.32, 7.434], [8.97, 0.6, 10.391], [3.282, 4.941, 10.188], [5.539, 1.998, 6.209], [4.389, 0.881, 5.939], [9.961, 4.004, 14.865], [0.41, 7.592, 10.536], [7.709, 1.02, 9.503], [3.386, 0.126, 6.98], [1.655, 1.867, 10.549], [0.388, 5.036, 9.904], [2.026, 5.938, 6.144], [8.233, 10.279, 11.67], [3.61, 9.847, 11.415], [7.177, 3.658, 9.331], [6.88, 1.986, 5.286], [7.811, 8.13, 5.522], [4.512, 8.522, 8.967], [0.859, 4.606, 8.439], [9.6, 2.023, 10.849], [0.521, 2.063, 11.709], [1.22, 8.806, 6.633], [5.19, 0.038, 19.775], [5.793, 5.642, 10.377], [9.922, 4.499, 5.896], [8.8, 5.603, 5.501], [1.813, 5.718, 7.744], [5.887, 7.891, 8.449], [0.349, 6.08, 11.136], [5.919, 2.626, 11.682], [4.004, 8.944, 12.741], [4.932, 5.23, 7.9], [3.539, 5.602, 5.678], [2.152, 9.531, 10.744], [5.951, 1.466, 20.074], [0.9, 5.006, 5.38], [4.669, 9.536, 10.219], [0.883, 8.989, 9.835], [8.0, 8.116, 10.126], [0.682, 7.0, 17.708], [4.967, 3.49, 5.985], [1.839, 7.519, 5.89], [3.588, 3.513, 12.459], [8.409, 1.913, 5.862], [7.998, 6.759, 7.737], [3.024, 1.074, 8.224], [6.219, 5.285, 22.198], [7.331, 3.536, 21.908], [7.99, 3.53, 14.913], [10.052, 0.033, 21.71], [2.666, 8.667, 16.431], [7.662, 1.786, 23.722], [7.347, 5.296, 16.211], [4.853, 1.783, 23.674], [10.051, 3.528, 21.706], [3.555, 0.033, 23.297], [0.881, 8.778, 20.089], [2.083, 0.032, 21.905], [7.332, 0.038, 21.908], [9.24, 0.48, 13.757], [0.967, 1.782, 22.187], [5.979, 5.388, 19.947], [0.969, 8.783, 22.19], [2.411, 8.784, 23.719], [2.41, 1.785, 23.713], [8.807, 3.533, 23.295], [0.969, 5.282, 22.188], [10.021, 3.7, 19.543], [0.221, 3.468, 17.739], [6.357, 8.221, 12.092], [6.22, 8.787, 22.196], [4.637, 5.263, 15.873], [10.326, 7.049, 19.524], [3.701, 10.442, 19.123], [4.803, 0.036, 21.714], [5.015, 7.049, 19.574], [0.832, 2.873, 16.052], [8.806, 0.035, 23.297], [7.664, 5.284, 23.724], [2.956, 10.443, 17.288], [10.105, 1.784, 23.666], [4.853, 5.284, 23.672], [2.081, 7.033, 21.906], [6.217, 1.786, 22.197], [6.853, 4.833, 13.744], [10.268, 9.246, 14.802], [3.556, 7.032, 23.298], [3.553, 3.533, 23.297], [10.278, 10.44, 19.572], [10.05, 7.032, 21.706], [4.853, 8.782, 23.669], [3.469, 6.727, 18.464], [2.41, 5.283, 23.718], [5.813, 8.957, 20.076], [4.564, 0.02, 16.011], [8.809, 7.033, 23.298], [7.663, 8.789, 23.723], [8.891, 5.671, 18.969], [4.195, 3.383, 16.216], [2.644, 1.844, 16.683], [4.802, 7.033, 21.713], [10.105, 5.281, 23.663], [4.802, 3.533, 21.714], [2.082, 3.535, 21.901], [10.105, 8.778, 23.666], [7.807, 2.346, 16.454], [0.345, 6.435, 14.498], [6.088, 10.461, 18.215], [8.607, 0.469, 18.579], [7.536, 9.006, 18.278], [0.716, 5.27, 20.091], [7.331, 7.036, 21.913], [7.023, 1.853, 18.185], [7.126, 5.06, 18.245], [0.35, 0.734, 12.633], [8.894, 8.59, 19.618], [4.01, 2.544, 9.919], [5.6, 3.373, 17.744], [8.287, 2.168, 13.518], [6.047, 5.821, 15.016], [3.205, 5.143, 11.93], [4.324, 6.327, 12.558], [5.453, 2.49, 14.94], [0.689, 3.333, 12.644], [9.181, 7.519, 14.718], [9.63, 5.614, 12.122], [0.825, 10.341, 17.718], [1.564, 5.755, 12.224], [8.044, 3.332, 19.098], [5.701, 7.459, 14.45], [0.246, 4.883, 13.399], [0.404, 1.817, 20.018], [5.548, 0.496, 14.344], [2.391, 6.7, 16.684], [7.419, 10.291, 14.665], [10.21, 1.117, 15.512], [10.15, 10.069, 16.42], [7.035, 4.307, 11.294], [8.835, 8.915, 16.811], [8.95, 8.217, 12.757]]}, "structure_after_r2SCAN": {"cell_angstrom": [10.5, 10.5, 29.0], "elements": "Si O Si Si Si O O O O Si O O Si O O O O O Si O O Si O O Si Si O Si O Si O O O O Si O O Si O Si O O O Si Si O Si Si Si O Si O O O Si O O O O O O O O Si O O O O O Si O O Hf O Hf O O O O O O Hf O O O Hf Hf O Hf O O Hf Hf Hf O O Hf O Hf O O Hf Hf Hf O Hf O O O Hf O O Hf Hf Hf O O O O O O Hf O O Hf O O O O O O O O O O Hf O O Hf Hf O O O O O Al Al O O O Po O O O O O Al O Po Po O O Al Po O O", "tags": "0000100111000100000111001101100111011011100001101100001110011011110010002212121222122121222221112111211221222211221221211221112222211111121111111111111111111111111111", "positions_angstrom": [[8.664, 9.329, 6.27], [10.185, 8.838, 6.209], [7.684, 6.596, 6.123], [7.259, 2.282, 8.549], [7.753, 8.612, 11.618], [2.057, 10.131, 6.191], [5.978, 1.662, 7.755], [1.994, 4.096, 15.292], [6.052, 7.01, 17.881], [2.533, 2.212, 9.244], [9.453, 3.037, 5.276], [3.985, 9.291, 7.666], [4.941, 5.082, 6.296], [10.108, 10.067, 9.826], [10.035, 4.465, 7.525], [1.264, 8.725, 8.255], [8.048, 9.364, 7.79], [1.68, 3.224, 8.322], [7.469, 8.053, 8.589], [3.844, 0.879, 11.945], [3.757, 7.188, 9.402], [4.24, 2.443, 11.501], [6.226, 5.941, 5.78], [8.746, 0.332, 5.66], [4.434, 5.68, 9.383], [4.976, 7.689, 12.886], [8.416, 2.32, 7.434], [8.939, 0.579, 10.351], [3.249, 4.936, 10.146], [5.539, 1.998, 6.209], [4.389, 0.881, 5.939], [9.73, 4.101, 14.739], [0.376, 7.585, 10.527], [7.67, 1.007, 9.491], [3.386, 0.126, 6.98], [1.614, 1.861, 10.547], [0.363, 5.026, 9.9], [2.026, 5.938, 6.144], [8.163, 10.247, 11.606], [3.535, 9.865, 11.369], [7.156, 3.66, 9.306], [6.88, 1.986, 5.286], [7.811, 8.13, 5.522], [4.512, 8.522, 8.967], [0.859, 4.606, 8.439], [9.566, 1.998, 10.822], [0.473, 2.042, 11.709], [1.22, 8.806, 6.633], [4.832, -0.102, 19.47], [5.765, 5.609, 10.4], [9.922, 4.499, 5.896], [8.8, 5.603, 5.501], [1.813, 5.718, 7.744], [5.887, 7.891, 8.449], [0.307, 6.076, 11.125], [5.861, 2.643, 11.644], [3.892, 8.944, 12.693], [4.932, 5.23, 7.9], [3.539, 5.602, 5.678], [2.083, 9.554, 10.72], [5.598, 1.322, 19.764], [0.9, 5.006, 5.38], [4.615, 9.568, 10.198], [0.838, 8.975, 9.813], [7.992, 8.062, 10.116], [0.218, 6.892, 17.376], [4.967, 3.49, 5.985], [1.839, 7.519, 5.89], [3.507, 3.514, 12.432], [8.409, 1.913, 5.862], [7.998, 6.759, 7.737], [3.024, 1.074, 8.224], [5.815, 5.147, 21.894], [6.926, 3.398, 21.603], [7.808, 3.553, 14.709], [9.648, -0.105, 21.406], [2.389, 8.524, 16.224], [7.257, 1.648, 23.417], [7.073, 5.222, 16.008], [4.448, 1.645, 23.369], [9.647, 3.39, 21.401], [3.15, -0.105, 22.992], [0.492, 8.637, 19.774], [1.678, -0.106, 21.6], [6.928, -0.1, 21.604], [9.043, 0.487, 13.628], [0.563, 1.644, 21.882], [5.562, 5.231, 19.664], [0.565, 8.645, 21.885], [2.006, 8.646, 23.415], [2.005, 1.647, 23.408], [8.402, 3.395, 22.99], [0.564, 5.144, 21.884], [9.653, 3.568, 19.267], [-0.02, 3.409, 17.51], [6.234, 8.264, 11.992], [5.815, 8.649, 21.892], [4.38, 5.167, 15.578], [9.934, 6.901, 19.223], [3.361, 10.342, 18.78], [4.399, -0.102, 21.409], [4.561, 6.882, 19.3], [0.566, 2.811, 15.817], [8.402, -0.103, 22.992], [7.259, 5.146, 23.419], [2.552, 10.345, 16.979], [9.7, 1.646, 23.362], [4.449, 5.146, 23.368], [1.677, 6.895, 21.601], [5.812, 1.648, 21.893], [6.655, 4.823, 13.532], [9.95, 9.298, 14.79], [3.151, 6.894, 22.993], [3.148, 3.395, 22.992], [9.906, 10.279, 19.274], [9.645, 6.894, 21.402], [4.448, 8.644, 23.365], [2.973, 6.529, 18.298], [2.006, 5.145, 23.414], [5.391, 8.802, 19.768], [4.278, -0.044, 15.816], [8.404, 6.895, 22.993], [7.258, 8.651, 23.419], [8.476, 5.526, 18.737], [3.877, 3.305, 15.88], [2.328, 1.78, 16.352], [4.397, 6.895, 21.409], [9.7, 5.143, 23.358], [4.397, 3.395, 21.41], [1.678, 3.397, 21.597], [9.7, 8.64, 23.361], [7.438, 2.334, 16.167], [0.368, 6.498, 14.485], [5.813, 10.302, 17.948], [8.42, 0.279, 17.876], [7.106, 8.747, 17.977], [0.335, 5.156, 19.786], [6.927, 6.898, 21.609], [6.673, 1.71, 17.848], [6.726, 4.891, 18.009], [0.269, 0.719, 12.632], [8.487, 8.523, 19.333], [3.971, 2.542, 9.914], [5.253, 3.21, 17.444], [8.151, 2.208, 13.304], [5.81, 5.778, 14.814], [3.155, 5.135, 11.877], [4.248, 6.333, 12.51], [5.119, 2.363, 14.645], [0.627, 3.301, 12.668], [9.088, 7.48, 14.701], [9.605, 5.618, 12.126], [0.475, 10.228, 17.472], [1.53, 5.743, 12.201], [7.694, 3.139, 18.807], [5.617, 7.475, 14.364], [0.244, 4.898, 13.402], [-0.018, 1.672, 19.721], [5.35, 0.392, 14.21], [1.97, 6.569, 16.428], [7.246, 10.353, 14.609], [9.847, 1.174, 15.392], [9.518, 10.169, 16.394], [6.997, 4.274, 11.264], [8.442, 8.604, 16.552], [8.784, 8.147, 12.739]]}, "run_times": ["melt and quench of 2 cells with the learned potential PET-MAD, 64 runs (166 atoms): 2,505 to 5,119 s each on 4 vCPUs (AMD EPYC, Intel Xeon).", "r²SCAN relaxation, 127 runs (166 atoms): 404 to 3,787 s each on 16 vCPUs (AMD EPYC, Intel Xeon).", "HSE06 single point, 4 runs (166 atoms): 652 to 1,815 s each on 16 vCPUs (AMD EPYC, Intel Xeon)."]}